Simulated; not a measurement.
{"formula": "GdAg2InO4", "space_group": "P-3m1", "property": "Bader charges", "method": {"name": "r²SCAN, with Bader's analysis of the density", "program": "our DFT code", "known_error": "In our tests on over 100 crystals, our DFT code's and VASP's mean charges of an element differed by 0.01 e in the median, and by about 0.3 e at most, in perchlorates, where our DFT code's match a calculation with all the electrons."}, "notes": ["Sites are numbered by element in the order of the structure's list, and are given only where an element's atoms differ by 0.05 e or more.", "A Bader charge is not an oxidation state: in a salt it's usually smaller, and in an alloy it also counts how the atoms share the space.", "Our own script averages the atoms' charges, and gives any maximum of the density on a bond between two like atoms of a non-metal or metalloid to those atoms.", "The remaining notes are on the crystal's structure and ground state.", "The gap of an oxide of Zn, Cd, In or tetravalent Sn in r²SCAN is often half the real one.", "r²SCAN can choose the wrong magnetic order, or give one to a crystal that really has none."], "values": {"mean_charges_e": {"Ag": 0.5, "Gd": 2.11, "In": 1.94, "O": -1.26}, "charges_of_unlike_sites_e": {"O1": -1.3, "O2": -1.22}, "mean_basin_volumes_Å3": {"Ag": 23.1, "Gd": 14.2, "In": 12.7, "O": 13.8}}, "structure": {"cell": {"a": 3.438, "c": 12.526}, "sites": [["Ag", "2d", "1/3", "2/3", 0.2541], ["Gd", "1a", 0, 0, 0], ["In", "1b", 0, 0, 0.5], ["O", "2d", "1/3", "2/3", 0.0896], ["O", "2d", "1/3", "2/3", 0.42]], "relaxed_in": "r²SCAN", "starting_structure": "a calculated one from the Open Quantum Materials Database"}, "ground_state": {"method": "r²SCAN", "program": "our DFT code", "energy_above_hull_meV_per_atom": 37, "magnetic_order": "antiferromagnetic"}, "run_times": {"this_property": ["Our DFT code, r²SCAN single point with Bader charges (16 atoms, 288 k-points, spin-polarised): 96 s on 16 vCPUs (Intel Xeon)."]}}